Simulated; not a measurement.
{"formula": "La4NiO8", "space_group": "Cmmm", "property": "point defect", "of": {"defect": "O vacancy", "site": ["O", "4j", 0, 0.3123, 0.5]}, "method": {"name": "HSE06 supercell at one k-point, with the atoms held where r²SCAN left them after a search in PBEsol, and corrected for its size", "program": "VASP 6.6.1, with our DFT code for the band gap and the permittivities, and pydefect 0.10.1 for the correction", "known_error": "Seven anion vacancies' levels were 0.5 eV from measured ones on average."}, "notes": ["The host's Ni may turn high-spin beside a defect, which wasn't sought, so lower states may have been missed."], "caution": "Some of these results are doubtful; see the notes after them.", "values": {"stable_charges": null, "transition_levels": null}, "structure": {"cell": {"a": 5.306, "b": 12.715, "c": 5.313}, "sites": [["La", "4i", 0, 0.3675, 0], ["La", "4j", 0, 0.1336, 0.5], ["Ni", "2a", 0, 0, 0], ["O", "4i", 0, 0.1569, 0], ["O", "4j", 0, 0.3123, 0.5], ["O", "8o", 0.2483, 0, 0.2372]], "relaxed_in": "r²SCAN", "starting_structure": "a calculated one from the Alexandria database"}, "ground_state": {"method": "r²SCAN", "program": "our DFT code", "energy_above_hull_meV_per_atom": 53, "magnetic_order": "none"}, "notes_on_the_results": {"notes": ["By its imaginary polar vibration the perfect crystal would distort at 0 K, and these numbers are for the undistorted form.", "Charges from +2 to 0 were calculated, in a supercell of 78 atoms whose images lie 10.6 Å apart. There, at one mean-value k-point, away from Γ, VASP relaxed seven defect structures with PBEsol, and then, with r²SCAN, the best at each charge that the defect held. A relaxation stops, often at its first step in the second functional, once it is predicted to gain under 4 meV more in the first or 8 meV in the second, and that gain is counted. One that runs out of steps may have up to 50 meV left. The size correction (after Kumagai and Oba) uses a static permittivity taken as 22 to over 200 by axis. In our DFT code's perturbation theory with r²SCAN a polar vibration is imaginary, at 46i cm⁻¹, so the crystal has no static permittivity of its own, and that vibration is taken as real and very soft. Of three sites it is on the one that is lowest at a charge of +2, by 0.44 and 1.91 eV in PBEsol. Its other charges were started only there, and on another site its levels may differ.", "VASP then ran HSE06 on three of the defect's structures and on the perfect cell, with the atoms held. Those are the states that were stable in r²SCAN or might become so, and the hybrid hasn't tested any other charge. The valence-band top is the perfect cell's highest level, moved by r²SCAN's step from its k-point to the true top, and the gap of 2.2 eV is HSE06's by our DFT code.", "Its levels in HSE06 aren't settled, since not every run finished soundly.", "Counting from the valence-band top, the study from r²SCAN's energies, in the same gap, has (+2/+1) at 1.10 eV; (+1/0) not settled.", "These further numbers aren't settled. By HSE06's own states, at +2 and +1, (+2/+1) lies 0.58 eV above the valence-band top.", "The remaining notes are on the crystal's structure and ground state.", "At its size, the gap in r²SCAN is typically 20 to 40% too narrow, by our tests, and can be under half the real one."]}, "run_times": {"this_property": ["Our DFT code, r²SCAN single point (13 atoms, 75 k-points): 7 s on 4 vCPUs (Intel Xeon).", "Our DFT code, HSE06 single point with band energies (13 atoms, 90 k-points, bands at 4 k-points): 2.6 min on 16 vCPUs (Intel Xeon).", "Our DFT code, r²SCAN single point with band energies (13 atoms, 162 k-points, bands at 4 k-points): 13 s on 4 vCPUs (Intel Xeon).", "Our DFT code, r²SCAN DFPT Γ-point phonons, permittivity and Born charges with their ground state (13 atoms, 120 k-points, further k-points of its own for the field's response): 37 s on 16 vCPUs (AMD EPYC).", "pydefect, finite-size charge corrections, 9 runs: 2 to 4 s each on 4 vCPUs, summing to 29 s.", "Its runs, timed or not, include those on the perfect crystal, and the semilocal search for the defect's structures."]}}